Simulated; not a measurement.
{"series": "PtF5* → PtF4* + F*, on the clean faces of conductors", "what_changes": "the face", "about": "These values are gathered from the members' own records, and the series may have further members that aren't given here. A pair of members is compared in the methods that have both. The methods disagree on it if two put it in opposite orders, each by more than any stated margin, and it's otherwise too close to tell if one is within that margin. Signs are counted likewise. A percentage is null where the mean size is within the margin. Agreement between methods doesn't show that they're right.", "quantities": [{"quantity": "the reaction's energy, in eV", "methods_and_checks": ["Plane-wave PAW DFT. rev-vdW-DF2 made the structures and vibrations, from starts that learned potentials proposed, and r²SCAN+rVV10, optB88-vdW and RPBE are single points on those structures. optB88-vdW is close kin to rev-vdW-DF2, so their agreement shows little, and RPBE has no dispersion, so it binds large fragments too weakly. A star marks what is adsorbed. Each fragment is alone in its cell on a clean face, where a film that grows is crowded and rough. Energies are electronic, with no zero-point energy unless they say so. Against 9 binding energies of H, O and small molecules on Ru, Rh and Ir, derived from measurements, the mean absolute error was 0.33 eV (29% of the mean size) in rev-vdW-DF2, 0.49 (43%) in r²SCAN+rVV10, 0.33 (29%) in optB88-vdW and 0.29 (25%) in RPBE. In rev-vdW-DF2, all of them were too strong. RPBE's error is mostly that of NH₃ and two alkanes, which it binds too weakly or not at all. In rev-vdW-DF2, 7 differences between them of over 0.2 eV (0.61 on average) were 25% off, and 100% had the right sign. So rev-vdW-DF2 missed our pass mark (0.2 eV and 25%, with differences under 50% off and 85% right in sign). Trends between faces are barely tested. No measured case had a halogen, a precursor or a large ligand, or was on Mo or a compound. In all 26 whole reactions that were checked against tabulated enthalpies (of metal halides, carbonyls and RuO₄), all four methods put the way from the gaseous precursor to the film too far uphill, by a mean 1.6 to 1.9 eV a molecule (47% to 57% of the mean size). Their spread doesn't show this error, and how it's shared among the steps is unknown."], "members": [{"member": "Pt(111)", "rev-vdW-DF2": -0.47, "r²SCAN+rVV10": -0.53, "optB88-vdW": -0.47, "RPBE": -0.43}, {"member": "PtSi(011)", "rev-vdW-DF2": -3.0, "r²SCAN+rVV10": -3.24, "optB88-vdW": -3.01, "RPBE": -3.06}], "agreement": {"margin": 0.05, "all methods but RPBE": {"on_each_member's_sign": {"agree": 2, "disagree": 0}, "on_each_pair's_order": {"agree": 1, "disagree": 0}}, "all methods": {"on_each_member's_sign": {"agree": 2, "disagree": 0}, "on_each_pair's_order": {"agree": 1, "disagree": 0}}, "r²SCAN+rVV10 against rev-vdW-DF2": {"on_each_member's_sign": {"agree": 2, "disagree": 0}, "on_each_pair's_order": {"agree": 1, "disagree": 0}, "mean_difference": -0.15, "mean_absolute_difference_as_percent_of_the_mean_size": 8.6, "mean_absolute_difference_in_changes_between_members_as_percent_of_their_mean_size": 7.1}, "optB88-vdW against rev-vdW-DF2": {"on_each_member's_sign": {"agree": 2, "disagree": 0}, "on_each_pair's_order": {"agree": 1, "disagree": 0}, "mean_difference": -0.005, "mean_absolute_difference_as_percent_of_the_mean_size": 0.3, "mean_absolute_difference_in_changes_between_members_as_percent_of_their_mean_size": 0.4}, "RPBE against rev-vdW-DF2": {"on_each_member's_sign": {"agree": 2, "disagree": 0}, "on_each_pair's_order": {"agree": 1, "disagree": 0}, "mean_difference": -0.01, "mean_absolute_difference_as_percent_of_the_mean_size": 2.9, "mean_absolute_difference_in_changes_between_members_as_percent_of_their_mean_size": 4.0}}}, {"quantity": "the barrier, as the rise from the reactants to the highest of them, the top and the products, in eV", "methods_and_checks": ["Plane-wave PAW DFT. rev-vdW-DF2 made the structures and vibrations, from starts that learned potentials proposed, and r²SCAN+rVV10, optB88-vdW and RPBE are single points on those structures. optB88-vdW is close kin to rev-vdW-DF2, so their agreement shows little, and RPBE has no dispersion, so it binds large fragments too weakly. A star marks what is adsorbed. Each fragment is alone in its cell on a clean face, where a film that grows is crowded and rough. Energies are electronic, with no zero-point energy unless they say so. Against 15 barriers of small molecules on Ru, Rh, Ir and NiAl, derived from measurements (three are those of functionals that match molecular beams, one of them RPBE), the mean absolute error was 0.41 eV (46% of the mean size) in rev-vdW-DF2, 0.50 (55%) in r²SCAN+rVV10, 0.35 (39%) in optB88-vdW and 0.16 (18%) in RPBE. On average rev-vdW-DF2 put the 7 from the gas 0.56 eV (77%) too low, the 5 splittings on the surface 0.29 eV (31%) too low and the 3 recombinations 0.28 eV (22%) too high. In rev-vdW-DF2, 29 differences between them of over 0.2 eV (0.87 on average) were 58% off, and 86% had the right sign. So rev-vdW-DF2 missed our pass mark (0.2 eV and 25%, with differences under 50% off and 85% right in sign). RPBE met it. Trends between faces are barely tested. No measured case had a halogen, a precursor or a large ligand, or was on Mo or a silicide. In all 26 whole reactions that were checked against tabulated enthalpies (of metal halides, carbonyls and RuO₄), all four methods put the way from the gaseous precursor to the film too far uphill, by a mean 1.6 to 1.9 eV a molecule (47% to 57% of the mean size). Their spread doesn't show this error, and how it's shared among the steps is unknown."], "members": [{"member": "Pt(111)", "rev-vdW-DF2": 0.52, "r²SCAN+rVV10": 0.6, "optB88-vdW": 0.52, "RPBE": 0.59}, {"member": "PtSi(011)", "note": "On the lowest proposed path DFT couldn't converge this step's saddle, so the barrier is only an estimate, which may be too high or too low. Further bonds part past its top. ", "rev-vdW-DF2": 0.0, "r²SCAN+rVV10": 0.05, "optB88-vdW": 0.0, "RPBE": 0.02}], "agreement": {"margin": 0.05, "all methods but RPBE": {"on_each_member's_sign": {"agree": 1, "disagree": 0, "too_close_to_tell": 1}, "on_each_pair's_order": {"agree": 1, "disagree": 0}}, "all methods": {"on_each_member's_sign": {"agree": 1, "disagree": 0, "too_close_to_tell": 1}, "on_each_pair's_order": {"agree": 1, "disagree": 0}}, "r²SCAN+rVV10 against rev-vdW-DF2": {"on_each_member's_sign": {"agree": 1, "disagree": 0, "too_close_to_tell": 1}, "on_each_pair's_order": {"agree": 1, "disagree": 0}, "mean_difference": 0.065, "mean_absolute_difference_as_percent_of_the_mean_size": 25.0, "mean_absolute_difference_in_changes_between_members_as_percent_of_their_mean_size": 5.8}, "optB88-vdW against rev-vdW-DF2": {"on_each_member's_sign": {"agree": 1, "disagree": 0, "too_close_to_tell": 1}, "on_each_pair's_order": {"agree": 1, "disagree": 0}, "mean_difference": 0.0, "mean_absolute_difference_as_percent_of_the_mean_size": 0.0, "mean_absolute_difference_in_changes_between_members_as_percent_of_their_mean_size": 0.0}, "RPBE against rev-vdW-DF2": {"on_each_member's_sign": {"agree": 1, "disagree": 0, "too_close_to_tell": 1}, "on_each_pair's_order": {"agree": 1, "disagree": 0}, "mean_difference": 0.045, "mean_absolute_difference_as_percent_of_the_mean_size": 17.3, "mean_absolute_difference_in_changes_between_members_as_percent_of_their_mean_size": 9.6}}}]}